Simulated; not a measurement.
{"formula": "TmCu3Fe4O12", "space_group": "Im-3", "property": "electric field gradients and quadrupole couplings", "method": {"name": "r²SCAN+U (U = 3 eV on Cu and 2.5 eV on Fe)", "program": "our DFT code", "known_error": "In our tests on 74 crystals, none a known magnet or with a U, 83 quadrupole couplings lay typically 10% from the measured ones, but small ones can be far off, and in four salts with nearly degenerate d orbitals Fe's Mössbauer splittings were mostly 1.6 to 3 times too large."}, "notes": ["The gradients are for atoms at rest. Vzz is the tensor's principal value of largest size. A coupling is the size of eQVzz/h, for the isotope's tabulated quadrupole moment Q (Stone, IAEA, INDC(NDS)-0833, 2021).", "The gradients are those of the magnetic state, whose order, uneven filling of the orbitals or slight distortion can give a site a gradient or an asymmetry that the structure's symmetry forbids. Where it makes a site's atoms differ, the largest is given. An NQR line leaves out the hyperfine field of that order, which would split it.", "Any hyperfine field from the 4f moments of Tm is left out.", "The remaining notes are on the crystal's structure and ground state.", "The measured crystal that matches it was made under high pressure, and may be only metastable at normal pressure.", "Tm is calculated as trivalent, with its 4f electrons held in the core, so their moment and levels are left out. Its PAW file is pslibrary's, regenerated with an added f projector that was set by agreement with VASP.", "Tm's empty 4f level may really lie below the conduction band, and narrow the gap.", "In our tests on oxides, the gap in r²SCAN with a U missed measured ones by 0.5 eV on average, and was about as often too wide as too narrow.", "r²SCAN+U can choose the wrong magnetic order, or give one to a crystal that really has none."], "caution": "Some of these results are doubtful; see the notes after them.", "structure": {"cell": {"a": 7.351}, "sites": [["Tm", "2a", 0, 0, 0], ["Cu", "6b", 0, 0.5, 0.5], ["Fe", "8c", 0.25, 0.25, 0.25], ["O", "24g", 0, 0.1645, 0.3063]], "relaxed_in": "r²SCAN+U (U = 3 eV on Cu and 2.5 eV on Fe)", "starting_structure": "a measured one from the Crystallography Open Database"}, "values": {"sites": {"Tm": {"Vzz_1e21_V_per_m2": 0.0}, "Cu": {"Vzz_1e21_V_per_m2": -12.7, "asymmetry": 0.34, "Vzz_axis": "along ⟨100⟩", "isotope": "63Cu", "quadrupole_coupling_size_MHz": 67.5, "highest_NQR_line_MHz": 34.4}, "Fe": {"Vzz_1e21_V_per_m2": -1.2, "asymmetry": 0.0}, "O": {"Vzz_1e21_V_per_m2": 8.27, "asymmetry": 0.93, "isotope": "17O", "quadrupole_coupling_size_MHz": 5.12, "highest_NQR_line_MHz": 1.37}}}, "ground_state": {"method": "r²SCAN+U", "program": "our DFT code", "energy_above_hull_meV_per_atom": 61, "magnetic_order_without_4f_moments": "antiferromagnetic"}, "notes_on_the_results": {"notes": ["By Löwdin's projections, Cu's d orbitals hold 9.23 electrons, and dxy + dx²−y² − (dxz + dyz)/2 − dz² is −0.68, with z along the axis of Vzz. These counts move charge from anions to cations, so they compare only between sites with like neighbours, and to about 0.03 electron. A positive imbalance makes Vzz more positive, but uneven p orbitals, which aren't counted, often outweigh it.", "Where the asymmetry is near 1, Vzz's sign and axis say little.", "The remaining notes are on the crystal's structure and ground state.", "Against the structure on which the magnetic orders were first compared, the lowest one's relaxation shifts atoms by up to 0.10 Å.", "The electrons with a U may settle in several states, and this is the lowest that a search found in this cell."]}, "run_times": {"this_property": ["Our DFT code, r²SCAN+U single point with electric field gradients (40 atoms, 5×5×5 k-mesh, spin-polarised): 22 s on 16 vCPUs (AMD EPYC).", "Our DFT code, r²SCAN+U single point (40 atoms, 5×5×5 k-mesh, spin-polarised): 24 s on 16 vCPUs (AMD EPYC).", "Together these used 12 vCPU-minutes."]}}